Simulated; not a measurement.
{"formula": "AuTi3N2", "space_group": "P6_3/mmc", "property": "Mössbauer parameters", "of": {"nucleus": "197Au"}, "method": {"name": "r²SCAN", "program": "our DFT code", "known_error": "Those of linear gold(I) were 11 to 38% too small, and those of square-planar gold(III) up to 1.9 mm/s off, most of all where the measured one is near zero."}, "notes": ["Spin–orbit coupling is left out, which can move the gradients at and beside Au. In our tests it moved some heavy elements' by next to nothing, and Bi's in Bi₂Se₃ by over half.", "The line was fitted to shifts from −1.47 to +2.45 mm/s, so one outside that range may be further off."], "structure": {"cell": {"a": 3.04, "c": 18.123}, "sites": [["Au", "2b", 0, 0, 0.25], ["Ti", "2a", 0, 0, 0], ["Ti", "4f", "1/3", "2/3", 0.1271], ["N", "4f", "1/3", "2/3", 0.5689]], "relaxed_in": "r²SCAN", "starting_structure": "a calculated one from the Open Quantum Materials Database"}, "values": {"sites": {"Au": {"isomer_shift_mm_per_s": null, "quadrupole_splitting_mm_per_s": -3.51, "Vzz_1e21_V_per_m2": -33.1, "asymmetry": 0, "Vzz_axis": "along c"}}}, "ground_state": {"method": "r²SCAN", "program": "our DFT code", "energy_above_hull_meV_per_atom": 45, "magnetic_order": "none"}, "repeats": [{"of": "a Mössbauer calculation", "report": ["Where the record gives no value, any figure that this repeat has for it isn't a value either.", "Mössbauer parameters of ¹⁹⁷Au, by VASP in r²SCAN, for the crystal at rest and without moments. Every atom is held where it was in our DFT code's calculation of the quadrupole splitting.", "Au: quadrupole splitting −3.90 mm/s, from Vzz = −36.7 along c and η = 0.", "The isomer shift isn't repeated, since VASP gives no density at a nucleus.", "Vzz is in 10²¹ V/m², and the splitting is for Q = +547 mb.", "Spin–orbit coupling is left out, which can move the gradients at and beside Au.", "The number of sites follows from the structure, which the repeat holds, so it isn't checked.", "In our repeats of about 150 crystals, VASP's gradients of over 10²¹ V/m² at Os to Hg differed in size from those of our DFT code by a median 19%, and were the larger four times in five."]}], "notes_on_the_results": {"notes": ["The parameters are for atoms at rest. Velocities are for the γ ray of 77.3 keV. The splitting has the sign of eQVzz, for the ground level's tabulated quadrupole moment Q of +547 mb (Stone, IAEA, INDC(NDS)-0833, 2021).", "At Au the isomer shift comes out as +3.91 mm/s.", "By Löwdin's projections in our DFT code, Au's d orbitals hold 9.59 electrons, and dxy + dx²−y² − (dxz + dyz)/2 − dz² is +0.07, with z along the axis of Vzz. These counts move charge from anions to cations, so they compare only between sites with like neighbours, and to about 0.03 electron. A positive imbalance makes Vzz more positive, but uneven p orbitals, which aren't counted, often outweigh it.", "The isomer shift is against a source in Pt, from the density at the nucleus by a straight line that is fitted to the measured shifts of 12 sites. It misses those by nearly a fifth of their range, so the shift isn't given as a value."]}, "run_times": {"this_property": ["Our DFT code, r²SCAN single point with electric field gradients (12 atoms, 1,764 k-points): 52 s on 4 vCPUs (Intel Xeon).", "Our DFT code, r²SCAN single point with electric field gradients on a coarser k-mesh as a check (12 atoms, 768 k-points): 11 s on 4 vCPUs (Intel Xeon).", "Our DFT code, r²SCAN single point (12 atoms, 768 k-points): 20 s on 4 vCPUs (AMD EPYC).", "Together these used 5.5 vCPU-minutes."]}}